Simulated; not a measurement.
{"formula": "Cs4PbO3", "space_group": "P2_1", "property": "electric field gradients and quadrupole couplings", "method": {"name": "r²SCAN+rVV10", "program": "dft", "known_error": "In our tests on 74 crystals, 83 quadrupole couplings of various elements lay typically 10% from the measured ones, and within 25% four times in five, though small ones can be far off."}, "notes": ["The gradients are for atoms at rest. Vzz is the tensor's principal value of largest size. A coupling is the size of eQVzz/h, for the isotope's tabulated quadrupole moment Q (Stone, IAEA, INDC(NDS)-0833, 2021). A site's number counts its element's sites in the structure's order.", "Spin–orbit coupling is left out, which can move the gradients at and beside Pb. In our tests it moved some heavy elements' by next to nothing, and Bi's in Bi₂Se₃ by over half.", "We haven't compared a gradient at Pb1 and Pb2 with measurement, so the known error doesn't cover it.", "The remaining notes are on the crystal's structure and ground state.", "A real form can lie above another if it is made at high pressure or temperature. DFT can also misrank two forms, as r²SCAN puts rutile above anatase, and hcp Co above bcc.", "The gap in r²SCAN+rVV10 is typically 20 to 30% too narrow, by our tests."], "caution": "Some of these results are doubtful; see the notes after them.", "values": {"sites": {"Cs1": {"Vzz_1e21_V_per_m2": 16.8, "asymmetry": 0.42, "isotope": "133Cs", "quadrupole_coupling_size_MHz": 1.39, "highest_NQR_line_MHz": 0.293}, "Cs2": {"Vzz_1e21_V_per_m2": -19.7, "asymmetry": 0.87, "isotope": "133Cs", "quadrupole_coupling_size_MHz": 1.64, "highest_NQR_line_MHz": 0.322}, "Cs3": {"Vzz_1e21_V_per_m2": -3.61, "asymmetry": 0.46, "isotope": "133Cs", "quadrupole_coupling_size_MHz": 0.299, "highest_NQR_line_MHz": 0.063}, "Cs4": {"Vzz_1e21_V_per_m2": 19.6, "asymmetry": 0.46, "isotope": "133Cs", "quadrupole_coupling_size_MHz": 1.62, "highest_NQR_line_MHz": 0.34}, "Cs5": {"Vzz_1e21_V_per_m2": -13.9, "asymmetry": 0.62, "isotope": "133Cs", "quadrupole_coupling_size_MHz": 1.15, "highest_NQR_line_MHz": 0.237}, "Cs6": {"Vzz_1e21_V_per_m2": -8.23, "asymmetry": 0.79, "isotope": "133Cs", "quadrupole_coupling_size_MHz": 0.683, "highest_NQR_line_MHz": 0.137}, "Cs7": {"Vzz_1e21_V_per_m2": 11.6, "asymmetry": 0.6, "isotope": "133Cs", "quadrupole_coupling_size_MHz": 0.958, "highest_NQR_line_MHz": 0.198}, "Cs8": {"Vzz_1e21_V_per_m2": -11.7, "asymmetry": 0.84, "isotope": "133Cs", "quadrupole_coupling_size_MHz": 0.969, "highest_NQR_line_MHz": 0.192}, "Pb1": {"Vzz_1e21_V_per_m2": -27.1, "asymmetry": 0.33}, "Pb2": {"Vzz_1e21_V_per_m2": -24.3, "asymmetry": 0.32}, "O1": {"Vzz_1e21_V_per_m2": 6.6, "asymmetry": 0.29, "Vzz_axis": "towards a neighbouring Pb", "isotope": "17O", "quadrupole_coupling_size_MHz": 4.09, "highest_NQR_line_MHz": 1.21}, "O2": {"Vzz_1e21_V_per_m2": 6.29, "asymmetry": 0.25, "Vzz_axis": "towards a neighbouring Pb", "isotope": "17O", "quadrupole_coupling_size_MHz": 3.89, "highest_NQR_line_MHz": 1.15}, "O3": {"Vzz_1e21_V_per_m2": 6.55, "asymmetry": 0.19, "Vzz_axis": "towards a neighbouring Pb", "isotope": "17O", "quadrupole_coupling_size_MHz": 4.06, "highest_NQR_line_MHz": 1.21}, "O4": {"Vzz_1e21_V_per_m2": 6.94, "asymmetry": 0.05, "Vzz_axis": "towards a neighbouring Pb", "isotope": "17O", "quadrupole_coupling_size_MHz": 4.3, "highest_NQR_line_MHz": 1.29}, "O5": {"Vzz_1e21_V_per_m2": 6.96, "asymmetry": 0.33, "Vzz_axis": "towards a neighbouring Pb", "isotope": "17O", "quadrupole_coupling_size_MHz": 4.31, "highest_NQR_line_MHz": 1.27}, "O6": {"Vzz_1e21_V_per_m2": 6.41, "asymmetry": 0.27, "Vzz_axis": "towards a neighbouring Pb", "isotope": "17O", "quadrupole_coupling_size_MHz": 3.97, "highest_NQR_line_MHz": 1.17}}}, "structure": {"cell": {"a": 11.53, "b": 7.187, "c": 11.812, "beta": 111.19}, "sites": [["Cs", "2a", 0.0377, -0.0214, 0.4272], ["Cs", "2a", 0.0085, 0.2105, 0.9087], ["Cs", "2a", 0.1613, 0.5, 0.396], ["Cs", "2a", 0.1887, 0.822, 0.8232], ["Cs", "2a", 0.3292, 0.5731, 0.1504], ["Cs", "2a", 0.364, 0.8721, 0.6179], ["Cs", "2a", 0.4543, 0.0783, 0.0822], ["Cs", "2a", 0.4725, 0.3713, 0.5994], ["Pb", "2a", 0.2124, 0.0764, 0.226], ["Pb", "2a", 0.2532, 0.3162, 0.7843], ["O", "2a", 0.1025, 0.1334, 0.67], ["O", "2a", 0.2081, 0.9503, 0.0564], ["O", "2a", 0.2501, 0.5318, 0.6543], ["O", "2a", 0.2483, 0.8206, 0.3301], ["O", "2a", 0.3932, 0.2072, 0.2946], ["O", "2a", 0.4212, 0.1654, 0.8018]], "relaxed_in": "r²SCAN+rVV10", "starting_structure": "a measured one from the Crystallography Open Database"}, "ground_state": {"method": "r²SCAN+rVV10", "program": "dft", "energy_above_hull_meV_per_atom": 26, "magnetic_order": "none"}, "notes_on_the_results": {"notes": ["By Löwdin's projections, O1's p orbital along the axis of Vzz holds 1.52 electrons, and the two across it 1.70 each on average; O4's p orbital along the axis of Vzz holds 1.51 electrons, and the two across it 1.71 each on average; O5's p orbital along the axis of Vzz holds 1.50 electrons, and the two across it 1.71 each on average. These counts move charge from anions to cations, so they compare only between sites with like neighbours, and to about 0.03 electron. In our tests such counts followed large changes of a gradient, but not always those of about 10%.", "Where the asymmetry is near 1, Vzz's sign and axis say little.", "The remaining notes are on the crystal's structure and ground state.", "The crystal's relaxation moved far from the starting structure.", "The crystal lies 26 meV per atom above another structure of this formula, one built by analogy with a form of Cs₄SnO₃, in space group P-1."]}, "run_times": {"this_property": ["r²SCAN+rVV10 single point with electric field gradients (32 atoms, 48 k-points): 49 s on 16 vCPUs (AMD EPYC).", "r²SCAN+rVV10 single point (32 atoms, 48 k-points): 67 s on 16 vCPUs (AMD EPYC).", "Together these used 31 vCPU-minutes."]}}